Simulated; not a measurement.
{"material": "amorphous Dy₀.₈Si₀.₂O₁.₆ on GaN", "family": "amorphous insulators on GaN and silicon carbide", "design": {"channel": "GaN", "host": "Dy", "guest": "Si", "share": 0.2, "nitrogen": 0}, "what": "one periodic stack of amorphous Dy₀.₈Si₀.₂O₁.₆ and GaN(0001), with two interfaces", "formula": "Dy32Ga120H18N120O73Si8", "method": "Quenched from the melt with the learned potential PET-MAD, and partly relaxed in r²SCAN (our DFT code) with the channel's inner planes held. The barriers use this stack's line-up, HSE06 edges for the channel, and dielectric-dependent PBE0 edges for the vibrating glass. The channel is two mirrored halves, whose backs are capped with hydrogen and face each other across a gap.", "check_against_measurements": {"summary": "Barriers for holes were compared with 18 photoemission values from three groups, mostly of simple oxides on GaN. A change of insulator within one group's values was 0.63 eV off, against 1.03 eV for predicting no change, but among the metal oxides alone it was hardly better than predicting no change. Barriers for electrons failed the same check (1.6 eV off, no better than no change), and oxynitrides, the interface's own dipole and the other properties are unchecked.", "properties": {"barrier for holes": {"bar": "missed, with an error in a change of 0.63 eV, where 0.5 was allowed and predicting no change gives 1.03", "least_change_taken_as_resolved": "0.65 eV"}}, "failed": {"barrier for electrons": "an error in a change of 1.63 eV, against a bar of 0.50 and 1.60 for predicting no change"}}, "known_limit": "Against 12 measured cases on GaN and SiC, ten of this method's conduction edges were within about 0.8 eV, as often high as low. MgO's was about 3 eV too low, and that of an oxide of Al and Ti 1.5 eV too high. So a change in the barrier for electrons between insulators was no better than predicting none. Where our DFT code holds a lanthanide's 4f shell in the core, it uses pslibrary's PAW files with an added f projector. That projector was set by agreement with VASP, so a repeat in VASP isn't wholly independent.", "caveats": ["The learned potential treated Dy as Y. DFT has Dy with its 4f shell in the core, so the edges leave out any 4f levels.", "By our own rule, a cell is partly crystallised if its cations' strongest Bragg peak is over half a perfect crystal's. Glassy ones have 0.15 to 0.4 of it, and some lie between.", "The hybrid's gaps of these glasses can miss those of real films by about 2 eV either way. Silica's is 9.9 eV against a measured 8.9 (Afanas'ev and Stesmans, 2000), and MgO's barriers on GaN are 2.3 eV for holes and 0.1 for electrons, against a measured 1.2 and 2.8 (Supardan and colleagues, 2019)."], "quench_ps": 13.8, "partly_crystallised": false, "strongest_bragg_peak_of_the_cations": 0.345, "barriers_ev": {"electrons": 1.128, "holes": 1.838}, "r2scan_gap_at_one_k_point_ev": 2.393, "largest_force_left_ev_angstrom": 0.042, "structure_from_learned_potential": {"lattice_angstrom": [[9.567, 5.524, 0.0], [-9.567, 5.524, 0.0], [0.0, 0.0, 46.336]], "sites_fractional": [["Ga", 0.0023, 0.4985, 0.6039], ["Ga", 0.1736, 0.8259, 0.606], ["Ga", 0.004, 0.9934, 0.6047], ["Ga", 0.163, 0.3239, 0.6039], ["Ga", 0.3342, 0.6599, 0.6059], ["Ga", 0.3308, 0.1585, 0.6069], ["Ga", 0.4977, 0.4961, 0.6064], ["Ga", 0.6734, 0.8433, 0.6067], ["Ga", 0.5, 0.9982, 0.6068], ["Ga", 0.6654, 0.3314, 0.6083], ["Ga", 0.8342, 0.6662, 0.6053], ["Ga", 0.8332, 0.1715, 0.6042], ["N", 0.1701, 0.6619, 0.5907], ["N", 0.3349, 0.9966, 0.5918], ["N", 0.1687, 0.1602, 0.591], ["N", 0.3323, 0.4931, 0.5916], ["N", 0.501, 0.8315, 0.5927], ["N", 0.4992, 0.3293, 0.5934], ["N", 0.6655, 0.6681, 0.593], ["N", 0.8401, 0.0046, 0.5917], ["N", 0.6636, 0.1666, 0.5921], ["N", 0.8309, 0.4961, 0.5925], ["N", 0.0045, 0.8272, 0.5917], ["N", 0.0006, 0.3328, 0.5902], ["Ga", 0.1674, 0.6665, 0.5492], ["Ga", 0.3337, 0.9998, 0.5499], ["Ga", 0.1673, 0.1657, 0.5493], ["Ga", 0.3335, 0.4994, 0.5496], ["Ga", 0.5002, 0.8333, 0.5502], ["Ga", 0.4999, 0.3325, 0.5505], ["Ga", 0.6661, 0.6671, 0.5503], ["Ga", 0.8343, 0.0005, 0.5496], ["Ga", 0.6656, 0.1669, 0.5499], ["Ga", 0.8323, 0.4988, 0.55], ["Ga", 0.001, 0.8324, 0.5496], ["Ga", 0.0001, 0.3333, 0.5488], ["N", 0.0, 0.5, 0.5357], ["N", 0.1667, 0.8333, 0.5357], ["N", 0.0, 0.0, 0.5357], ["N", 0.1667, 0.3333, 0.5357], ["N", 0.3333, 0.6667, 0.5357], ["N", 0.3333, 0.1667, 0.5357], ["N", 0.5, 0.5, 0.5357], ["N", 0.6667, 0.8333, 0.5357], ["N", 0.5, 0.0, 0.5357], ["N", 0.6667, 0.3333, 0.5357], ["N", 0.8333, 0.6667, 0.5357], ["N", 0.8333, 0.1667, 0.5357], ["Ga", 0.0, 0.5, 0.4934], ["Ga", 0.1667, 0.8333, 0.4934], ["Ga", 0.0, 0.0, 0.4934], ["Ga", 0.1667, 0.3333, 0.4934], ["Ga", 0.3333, 0.6667, 0.4934], ["Ga", 0.3333, 0.1667, 0.4934], ["Ga", 0.5, 0.5, 0.4934], ["Ga", 0.6667, 0.8333, 0.4934], ["Ga", 0.5, 0.0, 0.4934], ["Ga", 0.6667, 0.3333, 0.4934], ["Ga", 0.8333, 0.6667, 0.4934], ["Ga", 0.8333, 0.1667, 0.4934], ["N", 0.1667, 0.6667, 0.4796], ["N", 0.3333, 1.0, 0.4796], ["N", 0.1667, 0.1667, 0.4796], ["N", 0.3333, 0.5, 0.4796], ["N", 0.5, 0.8333, 0.4796], ["N", 0.5, 0.3333, 0.4796], ["N", 0.6667, 0.6667, 0.4796], ["N", 0.8333, 1.0, 0.4796], ["N", 0.6667, 0.1667, 0.4796], ["N", 0.8333, 0.5, 0.4796], ["N", 0.0, 0.8333, 0.4796], ["N", 1.0, 0.3333, 0.4796], ["Ga", 0.1667, 0.6667, 0.4374], ["Ga", 0.3333, 1.0, 0.4374], ["Ga", 0.1667, 0.1667, 0.4374], ["Ga", 0.3333, 0.5, 0.4374], ["Ga", 0.5, 0.8333, 0.4374], ["Ga", 0.5, 0.3333, 0.4374], ["Ga", 0.6667, 0.6667, 0.4374], ["Ga", 0.8333, 1.0, 0.4374], ["Ga", 0.6667, 0.1667, 0.4374], ["Ga", 0.8333, 0.5, 0.4374], ["Ga", 0.0, 0.8333, 0.4374], ["Ga", 1.0, 0.3333, 0.4374], ["N", 0.0, 0.5, 0.4236], ["N", 0.1667, 0.8333, 0.4236], ["N", 0.0, 0.0, 0.4236], ["N", 0.1667, 0.3333, 0.4236], ["N", 0.3333, 0.6667, 0.4236], ["N", 0.3333, 0.1667, 0.4236], ["N", 0.5, 0.5, 0.4236], ["N", 0.6667, 0.8333, 0.4236], ["N", 0.5, 0.0, 0.4236], ["N", 0.6667, 0.3333, 0.4236], ["N", 0.8333, 0.6667, 0.4236], ["N", 0.8333, 0.1667, 0.4236], ["Ga", 0.0, 0.5, 0.3813], ["Ga", 0.1667, 0.8333, 0.3813], ["Ga", 0.0, 0.0, 0.3813], ["Ga", 0.1667, 0.3333, 0.3813], ["Ga", 0.3333, 0.6667, 0.3813], ["Ga", 0.3333, 0.1667, 0.3813], ["Ga", 0.5, 0.5, 0.3813], ["Ga", 0.6667, 0.8333, 0.3813], ["Ga", 0.5, 0.0, 0.3813], ["Ga", 0.6667, 0.3333, 0.3813], ["Ga", 0.8333, 0.6667, 0.3813], ["Ga", 0.8333, 0.1667, 0.3813], ["N", 0.1667, 0.6667, 0.3675], ["N", 0.3333, 1.0, 0.3675], ["N", 0.1667, 0.1667, 0.3675], ["N", 0.3333, 0.5, 0.3675], ["N", 0.5, 0.8333, 0.3675], ["N", 0.5, 0.3333, 0.3675], ["N", 0.6667, 0.6667, 0.3675], ["N", 0.8333, 1.0, 0.3675], ["N", 0.6667, 0.1667, 0.3675], ["N", 0.8333, 0.5, 0.3675], ["N", 0.0, 0.8333, 0.3675], ["N", 1.0, 0.3333, 0.3675], ["H", 0.3333, 1.0, 0.3455], ["H", 0.1667, 0.1667, 0.3455], ["H", 0.3333, 0.5, 0.3455], ["H", 0.5, 0.8333, 0.3455], ["H", 0.6667, 0.6667, 0.3455], ["H", 0.6667, 0.1667, 0.3455], ["H", 0.8333, 0.5, 0.3455], ["H", 0.0, 0.8333, 0.3455], ["H", 1.0, 0.3333, 0.3455], ["Ga", 0.9973, 0.4916, 0.0006], ["Ga", 0.1731, 0.8356, 0.9949], ["Ga", 0.0053, 0.0036, 0.001], ["Ga", 0.1753, 0.3347, 0.0042], ["Ga", 0.3368, 0.6671, 0.9974], ["Ga", 0.3343, 0.1683, 0.9973], ["Ga", 0.5042, 0.5024, 0.0031], ["Ga", 0.671, 0.8338, 0.9987], ["Ga", 0.5014, 0.0013, 0.9963], ["Ga", 0.6676, 0.3373, 0.0023], ["Ga", 0.8399, 0.6696, 0.003], ["Ga", 0.8346, 0.165, 0.9993], ["N", 0.1681, 0.6652, 0.0115], ["N", 0.336, 0.0002, 0.0118], ["N", 0.1718, 0.1651, 0.0154], ["N", 0.3407, 0.5077, 0.0149], ["N", 0.5026, 0.835, 0.0118], ["N", 0.4994, 0.3329, 0.0145], ["N", 0.6717, 0.6701, 0.0149], ["N", 0.8341, 0.9995, 0.0139], ["N", 0.6675, 0.1678, 0.0123], ["N", 0.836, 0.5009, 0.0153], ["N", 0.0083, 0.8357, 0.013], ["N", 0.0021, 0.3285, 0.0148], ["Ga", 0.1675, 0.6675, 0.0545], ["Ga", 0.3336, 0.9998, 0.0543], ["Ga", 0.1679, 0.1657, 0.0566], ["Ga", 0.3346, 0.5024, 0.0567], ["Ga", 0.5002, 0.8337, 0.0547], ["Ga", 0.4987, 0.332, 0.0563], ["Ga", 0.6675, 0.6681, 0.0566], ["Ga", 0.8333, 0.9999, 0.0558], ["Ga", 0.6662, 0.1656, 0.0553], ["Ga", 0.8339, 0.5, 0.0569], ["Ga", 0.0028, 0.8344, 0.0556], ["Ga", 0.9995, 0.3323, 0.0564], ["N", 0.0, 0.5, 0.0699], ["N", 0.1667, 0.8333, 0.0699], ["N", 0.0, 0.0, 0.0699], ["N", 0.1667, 0.3333, 0.0699], ["N", 0.3333, 0.6667, 0.0699], ["N", 0.3333, 0.1667, 0.0699], ["N", 0.5, 0.5, 0.0699], ["N", 0.6667, 0.8333, 0.0699], ["N", 0.5, 0.0, 0.0699], ["N", 0.6667, 0.3333, 0.0699], ["N", 0.8333, 0.6667, 0.0699], ["N", 0.8333, 0.1667, 0.0699], ["Ga", 0.0, 0.5, 0.1121], ["Ga", 0.1667, 0.8333, 0.1121], ["Ga", 0.0, 0.0, 0.1121], ["Ga", 0.1667, 0.3333, 0.1121], ["Ga", 0.3333, 0.6667, 0.1121], ["Ga", 0.3333, 0.1667, 0.1121], ["Ga", 0.5, 0.5, 0.1121], ["Ga", 0.6667, 0.8333, 0.1121], ["Ga", 0.5, 0.0, 0.1121], ["Ga", 0.6667, 0.3333, 0.1121], ["Ga", 0.8333, 0.6667, 0.1121], ["Ga", 0.8333, 0.1667, 0.1121], ["N", 0.1667, 0.6667, 0.1259], ["N", 0.3333, 1.0, 0.1259], ["N", 0.1667, 0.1667, 0.1259], ["N", 0.3333, 0.5, 0.1259], ["N", 0.5, 0.8333, 0.1259], ["N", 0.5, 0.3333, 0.1259], ["N", 0.6667, 0.6667, 0.1259], ["N", 0.8333, 1.0, 0.1259], ["N", 0.6667, 0.1667, 0.1259], ["N", 0.8333, 0.5, 0.1259], ["N", 0.0, 0.8333, 0.1259], ["N", 1.0, 0.3333, 0.1259], ["Ga", 0.1667, 0.6667, 0.1682], ["Ga", 0.3333, 1.0, 0.1682], ["Ga", 0.1667, 0.1667, 0.1682], ["Ga", 0.3333, 0.5, 0.1682], ["Ga", 0.5, 0.8333, 0.1682], ["Ga", 0.5, 0.3333, 0.1682], ["Ga", 0.6667, 0.6667, 0.1682], ["Ga", 0.8333, 1.0, 0.1682], ["Ga", 0.6667, 0.1667, 0.1682], ["Ga", 0.8333, 0.5, 0.1682], ["Ga", 0.0, 0.8333, 0.1682], ["Ga", 1.0, 0.3333, 0.1682], ["N", 0.0, 0.5, 0.182], ["N", 0.1667, 0.8333, 0.182], ["N", 0.0, 0.0, 0.182], ["N", 0.1667, 0.3333, 0.182], ["N", 0.3333, 0.6667, 0.182], ["N", 0.3333, 0.1667, 0.182], ["N", 0.5, 0.5, 0.182], ["N", 0.6667, 0.8333, 0.182], ["N", 0.5, 0.0, 0.182], ["N", 0.6667, 0.3333, 0.182], ["N", 0.8333, 0.6667, 0.182], ["N", 0.8333, 0.1667, 0.182], ["Ga", 0.0, 0.5, 0.2242], ["Ga", 0.1667, 0.8333, 0.2242], ["Ga", 0.0, 0.0, 0.2242], ["Ga", 0.1667, 0.3333, 0.2242], ["Ga", 0.3333, 0.6667, 0.2242], ["Ga", 0.3333, 0.1667, 0.2242], ["Ga", 0.5, 0.5, 0.2242], ["Ga", 0.6667, 0.8333, 0.2242], ["Ga", 0.5, 0.0, 0.2242], ["Ga", 0.6667, 0.3333, 0.2242], ["Ga", 0.8333, 0.6667, 0.2242], ["Ga", 0.8333, 0.1667, 0.2242], ["N", 0.1667, 0.6667, 0.238], ["N", 0.3333, 1.0, 0.238], ["N", 0.1667, 0.1667, 0.238], ["N", 0.3333, 0.5, 0.238], ["N", 0.5, 0.8333, 0.238], ["N", 0.5, 0.3333, 0.238], ["N", 0.6667, 0.6667, 0.238], ["N", 0.8333, 1.0, 0.238], ["N", 0.6667, 0.1667, 0.238], ["N", 0.8333, 0.5, 0.238], ["N", 0.0, 0.8333, 0.238], ["N", 1.0, 0.3333, 0.238], ["H", 0.3333, 1.0, 0.26], ["H", 0.1667, 0.1667, 0.26], ["H", 0.3333, 0.5, 0.26], ["H", 0.5, 0.8333, 0.26], ["H", 0.6667, 0.6667, 0.26], ["H", 0.6667, 0.1667, 0.26], ["H", 0.8333, 0.5, 0.26], ["H", 0.0, 0.8333, 0.26], ["H", 1.0, 0.3333, 0.26], ["O", 0.9672, 0.4533, 0.9623], ["O", 0.6835, 0.5428, 0.9159], ["Dy", 0.5973, 0.1352, 0.8685], ["Dy", 0.6624, 0.1487, 0.6753], ["O", 0.8209, 0.06, 0.7641], ["O", 0.0681, 0.113, 0.8168], ["Dy", 0.9372, 0.2571, 0.7339], ["Si", 0.207, 0.2408, 0.7178], ["Dy", 0.551, 0.512, 0.8729], ["Dy", 0.15, 0.4626, 0.6679], ["Dy", 0.776, 0.294, 0.9323], ["O", 0.5115, 0.7598, 0.7613], ["Dy", 0.4081, 0.5902, 0.7308], ["O", 0.9536, 0.447, 0.7062], ["O", 0.5707, 0.9557, 0.8246], ["O", 0.6775, 0.828, 0.9587], ["O", 0.5359, 0.5139, 0.9622], ["O", 0.3501, 0.1572, 0.8073], ["O", 0.3431, 0.6575, 0.9562], ["O", 0.9716, 0.0633, 0.9061], ["O", 0.7633, 0.5439, 0.8643], ["Dy", 0.5224, 0.8373, 0.9309], ["O", 0.1, 0.2841, 0.8564], ["O", 0.4709, 0.9282, 0.8885], ["Dy", 0.3872, 0.8144, 0.674], ["Dy", 0.0464, 0.7343, 0.7935], ["Dy", 0.8655, 0.7787, 0.8456], ["O", 0.3388, 0.3599, 0.8896], ["O", 0.1846, 0.6674, 0.8913], ["O", 0.2557, 0.8641, 0.7041], ["O", 0.2391, 0.119, 0.7062], ["O", 0.6615, 0.3355, 0.6507], ["O", 0.1844, 0.8286, 0.955], ["Dy", 0.6755, 0.9127, 0.73], ["Dy", 0.2558, 0.1987, 0.8558], ["Dy", 0.396, 0.0479, 0.7271], ["O", 0.4997, 0.4914, 0.6471], ["O", 0.72, 0.5795, 0.7083], ["O", 0.8882, 0.2233, 0.82], ["Dy", 0.4542, 0.3108, 0.6735], ["Si", 0.8377, 0.0426, 0.8882], ["Dy", 0.9424, 0.1083, 0.6639], ["O", 0.7891, 0.2953, 0.7591], ["O", 0.8346, 0.1658, 0.9591], ["O", 0.2571, 0.6069, 0.7057], ["O", 0.4473, 0.6364, 0.8963], ["O", 0.1253, 0.2113, 0.7485], ["O", 0.8251, 0.6624, 0.6451], ["Si", 0.5117, 0.2974, 0.8113], ["Si", 0.8345, 0.5875, 0.8955], ["O", 0.5089, 0.9991, 0.6469], ["O", 0.9107, 0.8204, 0.7998], ["Dy", 0.2324, 0.8265, 0.8613], ["O", 0.2063, 0.8193, 0.645], ["O", 0.0987, 0.2672, 0.6979], ["O", 0.6426, 0.6946, 0.8461], ["O", 0.1292, 0.2913, 0.6425], ["Si", 0.9813, 0.1697, 0.8351], ["Si", 0.6774, 0.5199, 0.9511], ["O", 0.3315, 0.6828, 0.8391], ["Dy", 0.2207, 0.5045, 0.8745], ["O", 0.5641, 0.2525, 0.7086], ["O", 0.0046, 0.0161, 0.9617], ["O", 0.1849, 0.9649, 0.768], ["Si", 0.315, 0.0158, 0.7903], ["Dy", 0.1107, 0.6614, 0.7254], ["Dy", 0.5423, 0.8066, 0.8595], ["O", 0.33, 0.6358, 0.6455], ["O", 0.5667, 0.3744, 0.7808], ["O", 0.8187, 0.6593, 0.9621], ["Dy", 0.3725, 0.0553, 0.9279], ["Si", 0.8619, 0.7115, 0.7231], ["O", 0.5541, 0.7292, 0.7013], ["O", 0.191, 0.6772, 0.7692], ["O", 0.506, 0.9995, 0.9558], ["O", 0.2848, 0.0396, 0.8776], ["Dy", 0.6976, 0.4082, 0.7437], ["O", 0.8134, 0.1036, 0.7021], ["O", 0.6759, 0.3796, 0.9618], ["O", 0.3224, 0.1403, 0.6471], ["O", 0.9806, 0.7419, 0.6987], ["O", 0.5329, 0.9792, 0.7086], ["O", 0.2138, 0.3378, 0.9661], ["O", 0.7954, 0.1629, 0.8916], ["O", 0.7034, 0.8747, 0.6462], ["Dy", 0.3526, 0.4701, 0.9335], ["O", 0.4518, 0.03, 0.7732], ["O", 0.8271, 0.1894, 0.6438], ["O", 0.6075, 0.2374, 0.8246], ["O", 0.7119, 0.891, 0.8991], ["O", 0.0076, 0.504, 0.6438], ["Dy", 0.1495, 0.9386, 0.6708], ["O", 0.2697, 0.8892, 0.813], ["Dy", 0.9893, 0.0064, 0.7736], ["Dy", 0.3924, 0.7859, 0.7958], ["Dy", 0.8626, 0.8563, 0.9339], ["O", 0.0094, 0.9761, 0.6447], ["O", 0.8522, 0.8471, 0.7323], ["Dy", 0.034, 0.2164, 0.941], ["O", 0.3483, 0.1754, 0.9583], ["O", 0.5783, 0.2206, 0.9072], ["O", 0.9197, 0.7573, 0.8968], ["O", 0.3622, 0.3808, 0.7149], ["O", 0.1435, 0.4252, 0.9175], ["O", 0.0291, 0.7219, 0.8392], ["O", 0.4637, 0.3658, 0.8368], ["Dy", 0.1206, 0.6173, 0.9354], ["Dy", 0.8598, 0.5205, 0.6697], ["O", 0.9015, 0.6365, 0.7499], ["Dy", 0.7042, 0.1361, 0.7946], ["Dy", 0.6579, 0.6856, 0.6659], ["O", 0.8997, 0.5029, 0.9101], ["O", 0.8692, 0.022, 0.8542]]}, "structure_after_r2scan": {"lattice_angstrom": [[9.567, 5.524, 0.0], [-9.567, 5.524, 0.0], [0.0, 0.0, 46.336]], "sites_fractional": [["Ga", 0.0002, 0.5001, 0.6042], ["Ga", 0.1721, 0.8277, 0.6062], ["Ga", 0.0017, 0.9948, 0.6049], ["Ga", 0.162, 0.3254, 0.604], ["Ga", 0.3333, 0.6617, 0.6058], ["Ga", 0.3298, 0.1597, 0.6068], ["Ga", 0.4965, 0.4976, 0.606], ["Ga", 0.6715, 0.8441, 0.6065], ["Ga", 0.4989, 0.9993, 0.6066], ["Ga", 0.6638, 0.3329, 0.608], ["Ga", 0.832, 0.6681, 0.6054], ["Ga", 0.8318, 0.1723, 0.6041], ["N", 0.1686, 0.6633, 0.591], ["N", 0.3337, 0.9978, 0.5918], ["N", 0.1672, 0.1615, 0.5912], ["N", 0.3309, 0.4946, 0.5916], ["N", 0.4995, 0.8328, 0.5925], ["N", 0.4977, 0.3305, 0.5932], ["N", 0.6639, 0.6693, 0.5927], ["N", 0.8386, 0.0059, 0.5917], ["N", 0.6626, 0.168, 0.5921], ["N", 0.8296, 0.498, 0.5926], ["N", 0.0032, 0.8289, 0.5919], ["N", 0.9995, 0.3346, 0.5904], ["Ga", 0.1673, 0.6666, 0.5494], ["Ga", 0.3335, 0.9999, 0.5499], ["Ga", 0.1672, 0.1659, 0.5494], ["Ga", 0.3332, 0.4996, 0.5496], ["Ga", 0.4999, 0.8335, 0.5501], ["Ga", 0.4997, 0.3326, 0.5504], ["Ga", 0.666, 0.6673, 0.5501], ["Ga", 0.8342, 0.0008, 0.5496], ["Ga", 0.6655, 0.167, 0.5498], ["Ga", 0.8322, 0.4992, 0.55], ["Ga", 0.0009, 0.8327, 0.5497], ["Ga", 0.0001, 0.3337, 0.5489], ["N", 0.0, 0.5, 0.5357], ["N", 0.1667, 0.8333, 0.5357], ["N", 0.0, 0.0, 0.5357], ["N", 0.1667, 0.3333, 0.5357], ["N", 0.3333, 0.6667, 0.5357], ["N", 0.3333, 0.1667, 0.5357], ["N", 0.5, 0.5, 0.5357], ["N", 0.6667, 0.8333, 0.5357], ["N", 0.5, 0.0, 0.5357], ["N", 0.6667, 0.3333, 0.5357], ["N", 0.8333, 0.6667, 0.5357], ["N", 0.8333, 0.1667, 0.5357], ["Ga", 0.0, 0.5, 0.4934], ["Ga", 0.1667, 0.8333, 0.4934], ["Ga", 0.0, 0.0, 0.4934], ["Ga", 0.1667, 0.3333, 0.4934], ["Ga", 0.3333, 0.6667, 0.4934], ["Ga", 0.3333, 0.1667, 0.4934], ["Ga", 0.5, 0.5, 0.4934], ["Ga", 0.6667, 0.8333, 0.4934], ["Ga", 0.5, 0.0, 0.4934], ["Ga", 0.6667, 0.3333, 0.4934], ["Ga", 0.8333, 0.6667, 0.4934], ["Ga", 0.8333, 0.1667, 0.4934], ["N", 0.1667, 0.6667, 0.4796], ["N", 0.3333, 1.0, 0.4796], ["N", 0.1667, 0.1667, 0.4796], ["N", 0.3333, 0.5, 0.4796], ["N", 0.5, 0.8333, 0.4796], ["N", 0.5, 0.3333, 0.4796], ["N", 0.6667, 0.6667, 0.4796], ["N", 0.8333, 1.0, 0.4796], ["N", 0.6667, 0.1667, 0.4796], ["N", 0.8333, 0.5, 0.4796], ["N", 0.0, 0.8333, 0.4796], ["N", 1.0, 0.3333, 0.4796], ["Ga", 0.1667, 0.6667, 0.4374], ["Ga", 0.3333, 1.0, 0.4374], ["Ga", 0.1667, 0.1667, 0.4374], ["Ga", 0.3333, 0.5, 0.4374], ["Ga", 0.5, 0.8333, 0.4374], ["Ga", 0.5, 0.3333, 0.4374], ["Ga", 0.6667, 0.6667, 0.4374], ["Ga", 0.8333, 1.0, 0.4374], ["Ga", 0.6667, 0.1667, 0.4374], ["Ga", 0.8333, 0.5, 0.4374], ["Ga", 0.0, 0.8333, 0.4374], ["Ga", 1.0, 0.3333, 0.4374], ["N", 0.0, 0.5, 0.4236], ["N", 0.1667, 0.8333, 0.4236], ["N", 0.0, 0.0, 0.4236], ["N", 0.1667, 0.3333, 0.4236], ["N", 0.3333, 0.6667, 0.4236], ["N", 0.3333, 0.1667, 0.4236], ["N", 0.5, 0.5, 0.4236], ["N", 0.6667, 0.8333, 0.4236], ["N", 0.5, 0.0, 0.4236], ["N", 0.6667, 0.3333, 0.4236], ["N", 0.8333, 0.6667, 0.4236], ["N", 0.8333, 0.1667, 0.4236], ["Ga", 0.0, 0.5, 0.3813], ["Ga", 0.1667, 0.8333, 0.3813], ["Ga", 0.0, 0.0, 0.3813], ["Ga", 0.1667, 0.3333, 0.3813], ["Ga", 0.3333, 0.6667, 0.3813], ["Ga", 0.3333, 0.1667, 0.3813], ["Ga", 0.5, 0.5, 0.3813], ["Ga", 0.6667, 0.8333, 0.3813], ["Ga", 0.5, 0.0, 0.3813], ["Ga", 0.6667, 0.3333, 0.3813], ["Ga", 0.8333, 0.6667, 0.3813], ["Ga", 0.8333, 0.1667, 0.3813], ["N", 0.1667, 0.6667, 0.3675], ["N", 0.3333, 1.0, 0.3675], ["N", 0.1667, 0.1667, 0.3675], ["N", 0.3333, 0.5, 0.3675], ["N", 0.5, 0.8333, 0.3675], ["N", 0.5, 0.3333, 0.3675], ["N", 0.6667, 0.6667, 0.3675], ["N", 0.8333, 1.0, 0.3675], ["N", 0.6667, 0.1667, 0.3675], ["N", 0.8333, 0.5, 0.3675], ["N", 0.0, 0.8333, 0.3675], ["N", 1.0, 0.3333, 0.3675], ["H", 0.3333, 1.0, 0.3455], ["H", 0.1667, 0.1667, 0.3455], ["H", 0.3333, 0.5, 0.3455], ["H", 0.5, 0.8333, 0.3455], ["H", 0.6667, 0.6667, 0.3455], ["H", 0.6667, 0.1667, 0.3455], ["H", 0.8333, 0.5, 0.3455], ["H", 0.0, 0.8333, 0.3455], ["H", 1.0, 0.3333, 0.3455], ["Ga", 0.9948, 0.4896, 0.9996], ["Ga", 0.1699, 0.8361, 0.9952], ["Ga", 0.0028, 0.0075, 0.0006], ["Ga", 0.1738, 0.3353, 0.004], ["Ga", 0.3335, 0.667, 0.9971], ["Ga", 0.3324, 0.1693, 0.9984], ["Ga", 0.5013, 0.5035, 0.0031], ["Ga", 0.6674, 0.8344, 0.9989], ["Ga", 0.4976, 0.0016, 0.9971], ["Ga", 0.6654, 0.3401, 0.0019], ["Ga", 0.8379, 0.6723, 0.0026], ["Ga", 0.8261, 0.1635, 0.9992], ["N", 0.1646, 0.6645, 0.011], ["N", 0.3326, 0.9999, 0.0123], ["N", 0.1699, 0.1666, 0.0155], ["N", 0.3381, 0.5084, 0.0148], ["N", 0.4991, 0.835, 0.0119], ["N", 0.4982, 0.3351, 0.0147], ["N", 0.6694, 0.6708, 0.0149], ["N", 0.8304, 0.0003, 0.0139], ["N", 0.6626, 0.1697, 0.0127], ["N", 0.8358, 0.503, 0.0145], ["N", 0.006, 0.8387, 0.0126], ["N", 0.9984, 0.3266, 0.0143], ["Ga", 0.1668, 0.6671, 0.0544], ["Ga", 0.333, 0.9996, 0.0546], ["Ga", 0.1675, 0.1659, 0.0567], ["Ga", 0.3342, 0.5024, 0.0567], ["Ga", 0.4996, 0.8336, 0.0548], ["Ga", 0.4988, 0.3325, 0.0565], ["Ga", 0.6672, 0.6682, 0.0566], ["Ga", 0.8328, 0.0, 0.0558], ["Ga", 0.6655, 0.1661, 0.0555], ["Ga", 0.8342, 0.5004, 0.0565], ["Ga", 0.0026, 0.835, 0.0554], ["Ga", 0.999, 0.3319, 0.0562], ["N", 0.0, 0.5, 0.0699], ["N", 0.1667, 0.8333, 0.0699], ["N", 0.0, 0.0, 0.0699], ["N", 0.1667, 0.3333, 0.0699], ["N", 0.3333, 0.6667, 0.0699], ["N", 0.3333, 0.1667, 0.0699], ["N", 0.5, 0.5, 0.0699], ["N", 0.6667, 0.8333, 0.0699], ["N", 0.5, 0.0, 0.0699], ["N", 0.6667, 0.3333, 0.0699], ["N", 0.8333, 0.6667, 0.0699], ["N", 0.8333, 0.1667, 0.0699], ["Ga", 0.0, 0.5, 0.1121], ["Ga", 0.1667, 0.8333, 0.1121], ["Ga", 0.0, 0.0, 0.1121], ["Ga", 0.1667, 0.3333, 0.1121], ["Ga", 0.3333, 0.6667, 0.1121], ["Ga", 0.3333, 0.1667, 0.1121], ["Ga", 0.5, 0.5, 0.1121], ["Ga", 0.6667, 0.8333, 0.1121], ["Ga", 0.5, 0.0, 0.1121], ["Ga", 0.6667, 0.3333, 0.1121], ["Ga", 0.8333, 0.6667, 0.1121], ["Ga", 0.8333, 0.1667, 0.1121], ["N", 0.1667, 0.6667, 0.1259], ["N", 0.3333, 1.0, 0.1259], ["N", 0.1667, 0.1667, 0.1259], ["N", 0.3333, 0.5, 0.1259], ["N", 0.5, 0.8333, 0.1259], ["N", 0.5, 0.3333, 0.1259], ["N", 0.6667, 0.6667, 0.1259], ["N", 0.8333, 1.0, 0.1259], ["N", 0.6667, 0.1667, 0.1259], ["N", 0.8333, 0.5, 0.1259], ["N", 0.0, 0.8333, 0.1259], ["N", 1.0, 0.3333, 0.1259], ["Ga", 0.1667, 0.6667, 0.1682], ["Ga", 0.3333, 1.0, 0.1682], ["Ga", 0.1667, 0.1667, 0.1682], ["Ga", 0.3333, 0.5, 0.1682], ["Ga", 0.5, 0.8333, 0.1682], ["Ga", 0.5, 0.3333, 0.1682], ["Ga", 0.6667, 0.6667, 0.1682], ["Ga", 0.8333, 1.0, 0.1682], ["Ga", 0.6667, 0.1667, 0.1682], ["Ga", 0.8333, 0.5, 0.1682], ["Ga", 0.0, 0.8333, 0.1682], ["Ga", 1.0, 0.3333, 0.1682], ["N", 0.0, 0.5, 0.182], ["N", 0.1667, 0.8333, 0.182], ["N", 0.0, 0.0, 0.182], ["N", 0.1667, 0.3333, 0.182], ["N", 0.3333, 0.6667, 0.182], ["N", 0.3333, 0.1667, 0.182], ["N", 0.5, 0.5, 0.182], ["N", 0.6667, 0.8333, 0.182], ["N", 0.5, 0.0, 0.182], ["N", 0.6667, 0.3333, 0.182], ["N", 0.8333, 0.6667, 0.182], ["N", 0.8333, 0.1667, 0.182], ["Ga", 0.0, 0.5, 0.2242], ["Ga", 0.1667, 0.8333, 0.2242], ["Ga", 0.0, 0.0, 0.2242], ["Ga", 0.1667, 0.3333, 0.2242], ["Ga", 0.3333, 0.6667, 0.2242], ["Ga", 0.3333, 0.1667, 0.2242], ["Ga", 0.5, 0.5, 0.2242], ["Ga", 0.6667, 0.8333, 0.2242], ["Ga", 0.5, 0.0, 0.2242], ["Ga", 0.6667, 0.3333, 0.2242], ["Ga", 0.8333, 0.6667, 0.2242], ["Ga", 0.8333, 0.1667, 0.2242], ["N", 0.1667, 0.6667, 0.238], ["N", 0.3333, 1.0, 0.238], ["N", 0.1667, 0.1667, 0.238], ["N", 0.3333, 0.5, 0.238], ["N", 0.5, 0.8333, 0.238], ["N", 0.5, 0.3333, 0.238], ["N", 0.6667, 0.6667, 0.238], ["N", 0.8333, 1.0, 0.238], ["N", 0.6667, 0.1667, 0.238], ["N", 0.8333, 0.5, 0.238], ["N", 0.0, 0.8333, 0.238], ["N", 1.0, 0.3333, 0.238], ["H", 0.3333, 1.0, 0.26], ["H", 0.1667, 0.1667, 0.26], ["H", 0.3333, 0.5, 0.26], ["H", 0.5, 0.8333, 0.26], ["H", 0.6667, 0.6667, 0.26], ["H", 0.6667, 0.1667, 0.26], ["H", 0.8333, 0.5, 0.26], ["H", 0.0, 0.8333, 0.26], ["H", 1.0, 0.3333, 0.26], ["O", 0.9714, 0.443, 0.9611], ["O", 0.6762, 0.5533, 0.9158], ["Dy", 0.5521, 0.1313, 0.8689], ["Dy", 0.6594, 0.1544, 0.6748], ["O", 0.8129, 0.0652, 0.7636], ["O", 0.0619, 0.1078, 0.8181], ["Dy", 0.9293, 0.2632, 0.7344], ["Si", 0.2027, 0.2508, 0.718], ["Dy", 0.5485, 0.5239, 0.872], ["Dy", 0.1491, 0.4697, 0.6675], ["Dy", 0.7589, 0.2953, 0.9307], ["O", 0.5025, 0.7704, 0.7608], ["Dy", 0.3987, 0.5989, 0.7307], ["O", 0.935, 0.4529, 0.7084], ["O", 0.5571, 0.9636, 0.8251], ["O", 0.6693, 0.8311, 0.9588], ["O", 0.5298, 0.5183, 0.9623], ["O", 0.3481, 0.169, 0.8056], ["O", 0.3365, 0.657, 0.9558], ["O", 0.9569, 0.0845, 0.9075], ["O", 0.763, 0.5616, 0.8646], ["Dy", 0.5122, 0.8372, 0.9312], ["O", 0.0993, 0.2924, 0.8551], ["O", 0.4537, 0.9247, 0.89], ["Dy", 0.3826, 0.8205, 0.6742], ["Dy", 0.0367, 0.744, 0.7935], ["Dy", 0.8603, 0.7962, 0.8454], ["O", 0.3361, 0.3668, 0.8878], ["O", 0.1675, 0.6651, 0.8902], ["O", 0.2521, 0.873, 0.7043], ["O", 0.2344, 0.1292, 0.7059], ["O", 0.6584, 0.3392, 0.6502], ["O", 0.1805, 0.831, 0.955], ["Dy", 0.6683, 0.9198, 0.7296], ["Dy", 0.258, 0.2106, 0.8532], ["Dy", 0.3943, 0.0576, 0.7269], ["O", 0.4963, 0.4937, 0.6466], ["O", 0.7144, 0.5894, 0.7075], ["O", 0.8937, 0.2277, 0.8168], ["Dy", 0.4476, 0.3145, 0.6734], ["Si", 0.8235, 0.0554, 0.8884], ["Dy", 0.9433, 0.1164, 0.6647], ["O", 0.7762, 0.2938, 0.7592], ["O", 0.8085, 0.163, 0.9592], ["O", 0.2456, 0.6125, 0.7058], ["O", 0.4392, 0.6408, 0.8955], ["O", 0.1207, 0.2204, 0.7488], ["O", 0.8187, 0.6657, 0.645], ["Si", 0.5113, 0.3076, 0.8098], ["Si", 0.8305, 0.6025, 0.8963], ["O", 0.5067, 0.0023, 0.6466], ["O", 0.8965, 0.8255, 0.7992], ["Dy", 0.2264, 0.8286, 0.8604], ["O", 0.2022, 0.8233, 0.6454], ["O", 0.0938, 0.2775, 0.6983], ["O", 0.6362, 0.707, 0.8457], ["O", 0.1298, 0.2969, 0.6428], ["Si", 0.9786, 0.174, 0.835], ["Si", 0.6739, 0.5302, 0.951], ["O", 0.3234, 0.6942, 0.8394], ["Dy", 0.2176, 0.5111, 0.8738], ["O", 0.5609, 0.2604, 0.7077], ["O", 0.9981, 0.0318, 0.9617], ["O", 0.1724, 0.9702, 0.7683], ["Si", 0.3059, 0.0221, 0.7898], ["Dy", 0.1031, 0.671, 0.7256], ["Dy", 0.5351, 0.8174, 0.8599], ["O", 0.328, 0.6405, 0.6455], ["O", 0.5669, 0.384, 0.7794], ["O", 0.8149, 0.6705, 0.9617], ["Dy", 0.3591, 0.0483, 0.9304], ["Si", 0.856, 0.7206, 0.7225], ["O", 0.5416, 0.7357, 0.7007], ["O", 0.1818, 0.6861, 0.7693], ["O", 0.4933, 0.996, 0.9566], ["O", 0.3098, 0.0593, 0.872], ["Dy", 0.6983, 0.4161, 0.7422], ["O", 0.8088, 0.1115, 0.7021], ["O", 0.6766, 0.3914, 0.9617], ["O", 0.3206, 0.1423, 0.647], ["O", 0.9759, 0.7497, 0.6984], ["O", 0.5285, 0.9882, 0.7081], ["O", 0.2089, 0.3416, 0.9656], ["O", 0.7699, 0.1671, 0.8901], ["O", 0.6962, 0.874, 0.6458], ["Dy", 0.3473, 0.4684, 0.9324], ["O", 0.4406, 0.032, 0.7726], ["O", 0.8256, 0.1911, 0.6437], ["O", 0.6043, 0.2465, 0.8239], ["O", 0.7025, 0.8998, 0.899], ["O", 0.0017, 0.5059, 0.6443], ["Dy", 0.1457, 0.9443, 0.6709], ["O", 0.2609, 0.8968, 0.8126], ["Dy", 0.98, 0.0132, 0.7736], ["Dy", 0.3839, 0.795, 0.7956], ["Dy", 0.8556, 0.8728, 0.934], ["O", 0.0048, 0.9808, 0.6448], ["O", 0.8464, 0.8572, 0.731], ["Dy", 0.0188, 0.2367, 0.943], ["O", 0.3455, 0.1774, 0.9597], ["O", 0.5583, 0.2204, 0.9092], ["O", 0.9161, 0.7723, 0.8978], ["O", 0.3575, 0.391, 0.7146], ["O", 0.1415, 0.432, 0.9167], ["O", 0.0235, 0.7406, 0.8394], ["O", 0.4643, 0.3789, 0.8351], ["Dy", 0.1153, 0.6183, 0.9348], ["Dy", 0.8523, 0.5237, 0.6698], ["O", 0.8946, 0.6474, 0.7497], ["Dy", 0.6995, 0.1422, 0.7954], ["Dy", 0.6495, 0.6873, 0.6662], ["O", 0.8896, 0.5137, 0.9117], ["O", 0.8621, 0.033, 0.8548]]}, "definitions": "The barrier for holes is the channel's valence edge less the insulator's, and that for electrons is the insulator's conduction edge less the channel's. By our own rule, the glass's valence edge passes over one filled level for every 20 anions, which in oxides usually puts it 0.2 to 0.7 eV under the highest, and with nitrogen can put it further. Its conduction edge passes over up to as many empty levels that are spread over fewer than ten atoms.", "run_times": ["r²SCAN and HSE06 on the channel's crystal in our DFT code (4 atoms): 11 s on 16 vCPUs (Intel Xeon).", "melt, quench and vibrations of the glass with PET-MAD, 6 runs (104 atoms): 2,718 to 3,386 s each on 4 vCPUs (AMD EPYC).", "r²SCAN relaxation of the glass in our DFT code, 6 runs (104 atoms): 102 to 587 s each on 16 vCPUs (AMD EPYC, Intel Xeon).", "levels of the glass in our DFT code, once with HSE06 and twice with dielectric-dependent PBE0, 6 runs (104 atoms): 257 to 673 s each on 16 vCPUs (AMD EPYC, Intel Xeon).", "melt and quench of the insulator on the channel with PET-MAD, 10 runs (281 atoms): 924 to 1,622 s each on 16 vCPUs (AMD EPYC, Intel Xeon).", "r²SCAN relaxation of the stack in our DFT code, 10 runs (371 atoms): 361 to 943 s each on 16 vCPUs (AMD EPYC, Intel Xeon)."]}